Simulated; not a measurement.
{"formula": "YZrFe8B2", "space_group": "P6/mmm", "property": "Bader charges", "method": {"name": "r²SCAN, with Bader's analysis of the density", "program": "our DFT code", "known_error": "In our tests on over 100 crystals, our DFT code's and VASP's mean charges of an element differed by 0.01 e in the median, and by about 0.3 e at most, in perchlorates, where our DFT code's match a calculation with all the electrons."}, "notes": ["Sites are numbered by element in the order of the structure's list, and are given only where an element's atoms differ by 0.05 e or more.", "A Bader charge is not an oxidation state: in a salt it's usually smaller, and in an alloy it also counts how the atoms share the space.", "Our own script averages the atoms' charges, and gives any maximum of the density on a bond between two like atoms of a non-metal or metalloid to those atoms.", "Electrons between the atoms, as in an electride, count as an atom's unless the density has a maximum there.", "The remaining notes are on the crystal's structure and ground state.", "r²SCAN puts the magnetic metals Cr, Fe and Co too low in energy beside many of their compounds, so one that has been made can seem unstable, most of all where that element is among its competing phases.", "r²SCAN can give a metal moments that are too large, or that the real one lacks, and can choose the wrong order."], "values": {"mean_charges_e": {"Y": 1.66, "Zr": 1.59, "Fe": -0.2, "B": -0.84}, "charges_of_unlike_sites_e": {"Fe1": -0.27, "Fe2": -0.17}, "mean_basin_volumes_Å3": {"Y": 14.2, "Zr": 14.2, "Fe": 13.2, "B": 9.4}}, "structure": {"cell": {"a": 4.998, "c": 7.045}, "sites": [["Y", "1a", 0, 0, 0], ["Zr", "1b", 0, 0, 0.5], ["Fe", "2c", "1/3", "2/3", 0], ["Fe", "6i", 0.5, 0, 0.2865], ["B", "2d", "1/3", "2/3", 0.5]], "relaxed_in": "r²SCAN", "starting_structure": "a calculated one, made by putting other elements into a structure from the Materials Project or the Crystallography Open Database and relaxing it with the learned potential PET-OMat"}, "ground_state": {"method": "r²SCAN", "program": "our DFT code", "energy_above_hull_meV_per_atom": 104, "magnetic_order": "ferrimagnetic"}, "run_times": {"this_property": ["Our DFT code, r²SCAN single point with Bader charges (12 atoms, 800 k-points, spin-polarised): 15 s on 16 vCPUs (AMD EPYC)."]}}